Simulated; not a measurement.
{"formula": "BaPd3In2", "space_group": "P6/mmm", "property": "plasma frequency and Fermi velocity", "method": {"name": "r²SCAN", "program": "The DFT code and BoltzTraP2 26.3.1", "known_error": "In our tests on 28 metals, its plasma frequencies missed the measured ones by 13% in the median and were mostly too high, most of all in the magnets Fe and FeSn, at 1.7 and 2.6 times the measured."}, "notes": ["BoltzTraP2 interpolated the bands from 832 irreducible k-points. The sums over the Fermi surface are at 300 K, without spin–orbit coupling. The plasma frequency is Drude's, unscreened. All electrons are taken to have one mean free path λ, which isn't calculated. Correlations that make electrons heavier are left out."], "caution": "The crystal's structure or ground state is in some doubt; see the notes after the results.", "structure": {"cell": {"a": 5.999, "c": 4.239}, "sites": [["Ba", "1a", 0, 0, 0], ["Pd", "3g", 0.5, 0, 0.5], ["In", "2c", "1/3", "2/3", 0]], "relaxed_in": "r²SCAN", "starting_structure": "a calculated one from the Alexandria database"}, "values": {"plasma_frequency_eV": 4.6, "rms_fermi_velocity_1e5_m_per_s": 8.87, "resistivity_times_mean_free_path_1e-16_ohm_m2": 22.4, "lowest_plasma_frequency_eV": 2.42, "highest_plasma_frequency_eV": 7.19, "resistivity_times_mean_free_path_along_best_axis_1e-16_ohm_m2": 9.92, "resistivity_times_mean_free_path_along_worst_axis_1e-16_ohm_m2": 60.3}, "ground_state": {"method": "r²SCAN", "program": "dft", "energy_above_hull_meV_per_atom": 16, "magnetic_order": "none"}, "notes_on_the_results": {"notes": ["The plasma frequency is 2.42 eV in the ab plane and 7.19 along c, with a root mean square of 4.60. On their own k-mesh, these sums have 0.23 states per eV and atom at the Fermi level.", "The resistivity times λ is 60.3 × 10⁻¹⁶ Ω m² in the ab plane and 9.92 along c, with a harmonic mean of 22.4.", "The remaining notes are on the crystal's structure and ground state.", "The crystal lies 16 meV per atom above another structure of this formula, one from our own calculations in space group P6mm."]}, "run_times": {"this_property": ["r²SCAN single point with band energies, 2 runs (6 atoms, 441 k-points): 14 s (bands at 60 k-points) and 14 s (bands at 144 k-points) on 4 vCPUs (AMD EPYC).", "r²SCAN single point with band energies, 5 runs (6 atoms, 441 k-points): from 6 s to 9 s (both of those: bands at 320 k-points) on 16 vCPUs (AMD EPYC), summing to 37 s.", "BoltzTraP2, band interpolation and Boltzmann transport, 4 runs (6 atoms, 5 bands): from 8 s (144 irreducible k-points) to 15 s (832 irreducible k-points) on 4 vCPUs (Intel Xeon), summing to 45 s.", "Together these used 15 vCPU-minutes."]}}